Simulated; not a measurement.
{"formula": "LiLaMg2Ge2", "space_group": "P-3m1", "property": "electric field gradients and quadrupole couplings", "method": {"name": "r²SCAN", "program": "dft", "known_error": "In our tests on 74 crystals, 83 quadrupole couplings of various elements lay typically 10% from the measured ones, and within 25% four times in five, though small ones can be far off."}, "notes": ["The gradients are for atoms at rest. Vzz is the tensor's principal value of largest size. A coupling is the size of eQVzz/h, for the isotope's tabulated quadrupole moment Q (Stone, IAEA, INDC(NDS)-0833, 2021)."], "caution": "Some of these results are doubtful; see the notes after them.", "structure": {"cell": {"a": 4.528, "c": 7.278}, "sites": [["Li", "1a", 0, 0, 0], ["La", "1b", 0, 0, 0.5], ["Mg", "2d", "1/3", "2/3", 0.1475], ["Ge", "2d", "1/3", "2/3", 0.7526]], "relaxed_in": "r²SCAN", "starting_structure": "a calculated one from the Alexandria database"}, "values": {"sites": {"Li": {"Vzz_1e21_V_per_m2": -0.04}, "La": {"Vzz_1e21_V_per_m2": -0.74, "asymmetry": 0.0, "Vzz_axis": "along c", "isotope": "139La", "quadrupole_coupling_size_MHz": 3.69, "highest_NQR_line_MHz": 0.791}, "Mg": {"Vzz_1e21_V_per_m2": 0.57, "asymmetry": 0.0, "isotope": "25Mg", "quadrupole_coupling_size_MHz": 2.75, "highest_NQR_line_MHz": 0.825}, "Ge": {"Vzz_1e21_V_per_m2": 1.97, "asymmetry": 0.0, "isotope": "73Ge", "quadrupole_coupling_size_MHz": 9.35, "highest_NQR_line_MHz": 1.56}}}, "ground_state": {"method": "r²SCAN", "program": "dft", "energy_above_hull_meV_per_atom": 0, "magnetic_order": "none"}, "notes_on_the_results": {"notes": ["At Li, Mg and Ge, a coarser mesh of k-points may change the gradient by up to a quarter, or by 0.04 × 10²¹ V/m² where it is small.", "At Li the asymmetry comes out as 0.00, and 7Li's coupling and highest NQR line as 0.037 and 0.019 MHz. Only Vzz is given as a value, and it shows only that the gradient is near zero, since in a metal so small a one may be mostly the k-mesh's noise."]}, "run_times": {"this_property": ["r²SCAN single point with electric field gradients (6 atoms, 3,564 k-points): 16 s on 16 vCPUs (Intel Xeon).", "r²SCAN single point with electric field gradients (6 atoms, 1,728 k-points): 10 s on 4 vCPUs (AMD EPYC).", "Together these used 4.9 vCPU-minutes."]}}